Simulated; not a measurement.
{"formula": "MgTe", "space_group": "R-3m", "property": "spin–orbit splittings at the band edges", "method": {"name": "r²SCAN with spin–orbit coupling", "program": "dft", "known_error": "In our tests on 11 semiconductors with no atom heavier than tellurium, r²SCAN's split-off energies were typically 5% under the measured ones (in Carrier and Wei, arXiv:cond-mat/0403409), while its gaps are usually too narrow, and its spin splittings have had only one test against measurement (Sakano et al., arXiv:1205.3005)."}, "notes": ["The bands, and so the gap, were made self-consistent with spin–orbit coupling, with no atom moved.", "The crystal has an inversion, which with time reversal keeps every level twofold, so no band's spins are split.", "Coordinates of k are in the reciprocal axes of the conventional cell.", "The remaining notes are on the crystal's structure and ground state.", "The gap in r²SCAN+rVV10 is typically 20 to 30% too narrow, by our tests.", "With spin–orbit coupling a gap in r²SCAN+rVV10 is usually too narrow, so it needn't be nearer the real one than the gap without."], "caution": "Some of these results are doubtful; see the notes after them.", "structure": {"cell": {"a": 4.633, "c": 21.358}, "sites": [["Mg", "6c", 0, 0, 0.1173], ["Te", "6c", 0, 0, 0.2526]], "relaxed_in": "r²SCAN+rVV10", "starting_structure": "a calculated one from the Alexandria database"}, "values": {"r²SCAN_gap_without_the_coupling_eV": 2.53, "r²SCAN_gap_with_the_coupling_eV": 2.39, "valence_top_at": "Γ", "conduction_bottom_at": "zone-boundary point k = (0, 0.5, 1)", "valence_spin_splitting_meV": 0, "valence_spin_splitting_coefficient_α_eV_Å": 0, "conduction_spin_splitting_meV": 0, "conduction_spin_splitting_coefficient_α_eV_Å": 0}, "measured": ["Measured on MgTe (phase not stated): band gap 3.5 eV (approximate).", "Measured on MgTe (zincblende, F-43m): band gap 3.4 eV (direct, low temperature).", "Measured on MgTe (phase not stated): band gap 3.49 eV."], "ground_state": {"method": "r²SCAN+rVV10", "program": "dft", "energy_above_hull_meV_per_atom": 71, "magnetic_order": "none"}, "notes_on_the_results": {"notes": ["Without the coupling, the valence edge at Γ has three levels within 571 meV. With it, the second pair of levels there lies 454 meV lower than the first, and the third 1.08 eV lower. The closest fit to one threefold level has a split-off energy of 740 meV. That doesn't count as a value, since levels so far apart may be unrelated, and fit by chance.", "Without the coupling, the conduction edge isn't a threefold level that lies clear of the other bands, so it gets no split-off energy.", "The remaining notes are on the crystal's structure and ground state.", "The crystal lies 71 meV per atom above another structure of this formula, a measured one (COD 1538744) in space group P6_3mc."]}, "run_times": {"this_property": ["r²SCAN single point, 2 runs (4 atoms): 4 s (320 k-points) and 5 s (108 k-points) on 4 vCPUs (AMD EPYC).", "r²SCAN single point with band energies, 2 runs (4 atoms, 108 k-points): 3 s (bands at 13 k-points) and 4 s (bands at 48 k-points) on 4 vCPUs (AMD EPYC).", "r²SCAN+SOC single point with band energies (4 atoms, 108 k-points, with a search for the band edges over many further k-points): 5 s on 16 vCPUs (AMD EPYC).", "Together these used 2.4 vCPU-minutes."]}}